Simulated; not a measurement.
{"formula": "Rb2NaRhF6", "space_group": "Fm-3m", "property": "quasiparticle band gap", "method": {"name": "G₀W₀ from r²SCAN, without phonons or spin–orbit coupling, but for the values that name the coupling", "program": "dft", "known_error": "In our tests on nine compounds of Fe, Co, Ni, Ru or Pt without moments, whose gaps are under 3 eV, G₀W₀ from r²SCAN missed the measured gap by 0.25 eV on average, and was usually too wide."}, "notes": ["For the gap with spin–orbit coupling, each band edge is moved as the coupling moves it in r²SCAN.", "Excitons absorb light below this gap: in our calculations on halides by 0.1 eV in a network with a narrow gap, as in PbI₂, and by 0.5 to 2.3 eV where the gap is wide or the complexes are separate, as in NaCl, LiF and Cs₂TiBr₆.", "The DFT code gives the quasiparticle levels, and our own scripts extrapolate them in plane waves and k-points and interpolate them onto a denser mesh of k-points."], "caution": "Some of these results are doubtful; see the notes after them.", "structure": {"cell": {"a": 8.467}, "sites": [["Rb", "8c", 0.25, 0.25, 0.25], ["Na", "4a", 0, 0, 0], ["Rh", "4b", 0.5, 0.5, 0.5], ["F", "24e", 0.2653, 0, 0]], "relaxed_in": "r²SCAN", "starting_structure": "a measured one from the Crystallography Open Database"}, "values": {"band_gap_eV": 6.34, "gap_type": "direct, or nearly so", "valence_top_at": "X", "conduction_bottom_at": "X", "least_direct_gap_eV": 6.34, "numerical_error_eV": 0.07, "quasiparticle_weight_at_valence_top": 0.79, "quasiparticle_weight_at_conduction_bottom": 0.81, "gap_between_the_same_states_in_r²SCAN_eV": 2.6, "gap_between_the_same_states_with_bare_exchange_eV": 15.1, "band_gap_with_spin_orbit_eV": 6.25, "least_direct_gap_with_spin_orbit_eV": 6.25}, "ground_state": {"method": "r²SCAN", "program": "dft", "energy_above_hull_meV_per_atom": 0, "band_gap_eV": 2.6, "magnetic_order": "none"}, "notes_on_the_results": {"notes": ["Other k-points, in another valley or along a flat band, lie so near an edge in energy that whether the gap is direct is too close to tell. Taken at face value, the valence band is about as high at W as at X.", "On 64 k-points, with the screening and the empty bands cut off at 100 eV, G₀W₀'s gap is an unconverged 6.14 eV. Extrapolating the mesh, from 16 and 64 points, changes that by 0.00 eV. Extrapolating the basis, by runs with harder PAW files and cutoffs of up to 260 eV on a coarser mesh, and by a remainder that is fitted to higher cutoffs in small cells, changes it by +0.20 eV. The numerical error is about ±0.07 eV, mostly from the basis.", "G₀W₀ more than doubles r²SCAN's gap, so it depends more than usual on that start. In our tests on 14 such crystals, a start from HSE06 gave 0.1 to 1.3 eV more, with a median of 0.45."]}, "run_times": {"this_property": ["G₀W₀@r²SCAN quasiparticle energies with their ground state, 6 runs (10 atoms): from 5 s (16 k-points, 388 bands, 100 eV screening cutoff) to 29 s (4 k-points, 1,488 bands, 260 eV screening cutoff) on 4 vCPUs (Intel Xeon), summing to 84 s.", "r²SCAN single point with band energies (10 atoms, 4×4×4 k-mesh, bands at 4 k-points): 3 s on 4 vCPUs (Intel Xeon).", "r²SCAN+SOC single point with band energies (10 atoms, 4×4×4 k-mesh, with a search for the band edges over many further k-points): 5 s on 16 vCPUs (Intel Xeon).", "Together these used 7.1 vCPU-minutes."]}}